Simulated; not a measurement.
{"formula": "ZrSe5", "space_group": "Cmcm", "property": "one free layer's structure and bands, and the energy to peel it off the crystal", "method": {"name": "r²SCAN+rVV10", "program": "dft", "known_error": "In our tests its exfoliation energies lay within the wide scatter of measurements for three crystals and 35% under the one measurement for a fourth, and of gapless layers only graphene has been compared, whose work function it put 0.3 eV too low."}, "notes": ["The layer's values leave out spin–orbit coupling.", "The shortest contact between the crystal's layers is Se–Se.", "The layer was relaxed with about 14 Å of vacuum between its images, keeping its symmetry, and wasn't tested for distortions or unstable vibrations. Its cell is converged to about 0.3% by its stress, with any steps made between relaxations in fixed cells.", "The space group and the ground state are the bulk crystal's, as are the sizes of the errors in the later notes, though their warnings about the method hold for the layer too."], "caution": "The crystal's structure or ground state is in some doubt; see the notes after the results.", "values": {"exfoliation_energy_meV_per_Å2": 16.8, "exfoliation_energy_meV_per_atom": 64, "layer_band_gap_eV": 0.0, "layer_work_function_eV": 5.16, "layer_magnetic_order": "none", "layer_thickness_between_outermost_nuclei_Å": 5.26, "layer_strain_when_freed_percent": {"least": 0.0, "greatest": 0.4}, "layer_spacing_in_the_crystal_Å": 6.9, "shortest_contact_between_layers_Å": 3.94}, "structure": {"free_layer": {"layer_group_in_its_standard_setting": "pmmn", "cell": {"a": 3.703, "b": 12.406, "gamma": 90.0}, "columns": ["element", "x", "y", "height_Å"], "atoms": [["Zr", 0.75, 0.25, -1.012], ["Zr", 0.25, 0.75, 1.012], ["Se", 0.25, 0.1546, -2.63], ["Se", 0.25, 0.3454, -2.63], ["Se", 0.75, 0.75, -1.003], ["Se", 0.25, 0.5602, -0.449], ["Se", 0.25, 0.9398, -0.449], ["Se", 0.75, 0.0602, 0.449], ["Se", 0.75, 0.4398, 0.449], ["Se", 0.25, 0.25, 1.003], ["Se", 0.75, 0.6546, 2.63], ["Se", 0.75, 0.8454, 2.63]], "relaxed_in": "r²SCAN+rVV10"}, "bulk_crystal": {"cell": {"a": 3.705, "b": 13.807, "c": 12.355}, "sites": [["Zr", "4c", 0, 0.1762, 0.25], ["Se", "4c", 0, 0.8222, 0.25], ["Se", "8f", 0, 0.2825, 0.0601], ["Se", "8f", 0, 0.441, 0.6541]], "relaxed_in": "r²SCAN+rVV10", "starting_structure": "a calculated one, made by putting other elements into a structure from the Materials Project or the Crystallography Open Database and relaxing it with the learned potential PET-OMat"}}, "ground_state": {"method": "r²SCAN+rVV10", "program": "dft", "energy_above_hull_meV_per_atom": 37, "magnetic_order": "none"}, "notes_on_the_results": {"notes": ["The layer's bands touch or nearly do, so in this method any gap is under 0.05 eV.", "The remaining notes are on the crystal's structure and ground state.", "The ground state's bands, in r²SCAN+rVV10, touch or overlap only slightly, and that functional can close a real gap."]}, "run_times": {"this_property": ["r²SCAN+rVV10 single point, 7 runs (12 atoms): from 15 s (75 k-points, cell with vacuum) to 41 s (750 k-points) on 16 vCPUs (AMD EPYC), summing to 3.5 min.", "r²SCAN+rVV10 single point (12 atoms, 27 k-points, cell with vacuum): 19 s on 4 vCPUs (Intel Xeon).", "r²SCAN+rVV10 relaxation in a fixed cell, 4 runs (12 atoms, 75 k-points, cell with vacuum): from 22 s (4 steps) to 27 s (5 steps) on 16 vCPUs, summing to 97 s.", "r²SCAN+rVV10 single point with band energies, 3 runs (12 atoms, 27 k-points, cell with vacuum): from 13 s (bands at 31 k-points) to 20 s (bands at 44 k-points) on 16 vCPUs (AMD EPYC), summing to 51 s.", "r²SCAN+rVV10 single point with band energies (12 atoms, 27 k-points, bands at 4 k-points, cell with vacuum): 27 s on 4 vCPUs (Intel Xeon).", "Together these used 99 vCPU-minutes."]}}